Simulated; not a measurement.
{"film": "amorphous In–Ga oxide (In:Ga = 2:1)", "defect": "one added H", "series": "Added H atoms in amorphous In–Ga oxide (In:Ga = 2:1), from site to site", "method": "Plane-wave PAW DFT in our DFT code, at the one k-point (¼, ¼, ¼) and at the film's own fixed lattice. r²SCAN found the structures, with the middle of a smooth cutoff at 330 eV in the searches and then at 540 eV. HSE06, DD-PBE0 and HISS are single points at those structures, at 510 eV. DD-PBE0 has 1/ε∞ = 0.259 of exact exchange, by the film's calculated ε∞, and HISS is a double range-separated hybrid. An even number of electrons was relaxed without spin, and then tested for a lower magnetic state in r²SCAN, but in the hybrids only at saddles with a narrow gap. \"HSE06, relaxed\" is no single point, but has each structure converged again in HSE06. At each charge DFT relaxed starting structures about the site, and for a full shell that stayed there a learned potential proposed more. The lowest form at the site was taken, which needn't be the lowest in the cell. Where hops were searched, it then settled, step by step, into any lower minimum that it reaches with its electrons kept, either over less than 0.2 eV or, if that minimum is no hop away, by a way no higher than its lowest hop. Values are for the settled form unless they say otherwise. H was searched throughout one sphere, of radius 3.5 Å about an O, so its forms lie at different places. At +1 it's a hydroxyl. At −1 it was searched as H⁻ on metal, and separately as a hydroxyl beside two electrons that metals trap within 4.2 Å of the H, and a level takes the lower of those in each method unless it says otherwise. That second search mostly began by drawing two metals together as the O between them made way. It had no learned potential, hops or settling, so how fast its form arises is unknown, and charge 0 wasn't started from it. A formation energy has the Fermi level at the conduction edge, counts O from ½O₂ and H from ½H₂ at rest, and has Kumagai and Oba's correction for a charge's images. A level (q/q′) is the Fermi level at which those charges tie. Levels are counted from the same method's conduction edge in the perfect cell, with its atoms at rest, so a negative one is in the gap and a positive one in the band. That edge is at Γ, from a 2×2×2 mesh. Electrons that spread over more than a quarter of the atoms are the band's, and give no value. Atoms' shares and charges, lengths and harmonic wavenumbers are r²SCAN's. A free energy adds the ideal gas and three modes for each atom that comes or goes, and no other change in the film's vibrations or edges. To see whether the glass itself had relaxed, each full shell's form was undone, with any missing O put back in the best of up to 25 holes. A form one hop away wasn't, and may include such a gain. It's the end of one of the lowest few hops, and others may end lower. In, Ga and Zn count as bonded to O within 2.65, 2.35 and 2.5 Å, and to H within 2.45, 2.2 and 2.25. A bond to O is broken or made if it passes that by 0.15 Å on both sides. Coordinates are in Å from the O, the vacant site, the H or the middle of two H.", "film's_making": "The film is modelled by 8 cubic, periodic and stoichiometric cells of 180 atoms, with no surface and no hydrogen of their own. A learned potential cooled each from a melt, at 10 K/ps from 1,900 to 700 K, at no pressure. r²SCAN relaxed the cells to zero pressure, though a cube keeps a shear stress of about 1 GPa, and aged them: it put a vacancy (neutral, and +2) or a proton at each O, or a hydride beside each metal atom, relaxed, undid that and relaxed again, and kept any form that was over 0.04 eV lower with no O–O or metal–metal bond. A wider search can still find lower ones. A sputtered or ALD film isn't made so, and its structure may differ.", "known_errors": "At 34 sites r²SCAN's search was repeated with twice the effort and another seed. Of their 60 forms, 49 kept their energy within 0.05 eV. Seven came out lower, by up to 0.4 eV (about 30% of r²SCAN's gap), and four higher, by up to 0.75. Forms in five compositions were relaxed again in cells eight times as large, in r²SCAN at the lower cutoff and with no new search. Some bare vacancies then gave their electrons to the band, and fell by 0.4 to 1.5 eV (30% of r²SCAN's gap or more), so the small cell can hold forms that a film wouldn't. They were all three neutral ones whose filled level lay within 0.3 eV of the conduction edge, three of 13 from there to 0.7, and seven of nine at +1 within 0.6, but none of 13 deeper forms. With electrons kept at the defect, 39 levels moved by 0.05 eV (root mean square; 4% of that gap), and 81 formation energies by 0.06, but 20 others, in which more than five atoms move over 0.5 Å, by 0.18 (15%). At the same structures, 16 r²SCAN levels differed in VASP by 0.04 eV, and 40 formation energies by 0.07 (root mean squares; 3 and 5% of the gap). From each method's conduction edge, 29 levels lay on average 0.57 eV higher in r²SCAN than in the RPA with G₀W₀'s edge, and 0.40 higher in HSE06 (19 and 14% of G₀W₀'s gap). DD-PBE0's and HISS's differed from the RPA's by 2 and 5% of it (root mean squares), though their gaps are 17% wider. Those tests were made before the hydroxyl was searched at −1. With about twice the starts its energy stayed within 0.05 eV at 17 of 24 sites, fell at six, by up to 0.3 eV (about 25% of r²SCAN's gap), and rose at one, by 0.4. A site then also starts from the whole cell's other minima, which lowered about one in eight, by a median of 0.3 eV and up to 1.2. Others may be missed by as much. In cells eight times as large, 20 forms with two electrons trapped beside one H were relaxed again too. Five of the nine whose filled level lay over r²SCAN's conduction edge or within 0.3 eV of it gave them to the band, but none of 11 deeper ones. With their electrons kept, their levels moved by 0.05 eV (root mean square; 3% of r²SCAN's gap). With the hydroxyl, 13 r²SCAN levels differed in VASP by 0.02 eV (2% of the gap), and 11 lay on average 0.57 eV over the RPA's, HSE06's 0.36 over, DD-PBE0's 0.04 under and HISS's 0.06 over (19, 12, 1 and 2% of G₀W₀'s gap). The correction for images puts its whole charge at the H, which by a model of two point charges lowers its level by about 0.02 eV.", "lab_check": "We found no measured thermodynamic level or formation energy of this defect in an amorphous film, so those and their trends with composition are unchecked. r²SCAN and HSE06 make H a shallow donor in crystalline ZnO, In₂O₃ and β-Ga₂O₃, as H or muonium is observed to be, while DD-PBE0 and HISS put its (+1/−1) level 0.3 eV under β-Ga₂O₃'s conduction edge. In dense amorphous InGaZnO₄ each method makes the lowest H⁺ stabler than the lowest H⁻ up to the conduction edge, in all eight cells, and in HSE06 no neutral atom was stable at any of 58 sites, as measured carriers and muons imply. A hydroxyl beside two trapped electrons, which was searched after that check, is stabler than the cell's lowest H⁺ at the edge in one of them in DD-PBE0 and HISS, and in none in r²SCAN or HSE06. With no bar set, H⁻'s filled level there (at the 50 or so sites where it stood out from the valence band) was on average 27% shallower in HSE06 than a measured state that grows with H but may be OH's, and 3 to 6% deeper in HISS and DD-PBE0. Five of hydrogen's harmonic wavenumbers in crystalline ZnO and In₂O₃ were 5.3% from measured ones in r²SCAN (root mean square, with the stretches' anharmonicity taken out), which just misses our bar of 5%. HSE06's gap of amorphous InGaZnO₄ is 21% under measured ones, and DD-PBE0's and HISS's are 8 to 9% over.", "cell": {"atoms": "In48 Ga24 O108", "side_Å": 13.2, "film's_density_g/cm³": 6.44}, "site": "cell 5, site 131, an O that was chosen at random, apart from its cell's others", "cell's_gap_eV": {"r²SCAN": 1.41}, "calculated_static_permittivity_in_the_correction": 14.8, "charges": [{"charge": "+1", "starting_structures": "59, of which 3 went to another place or bonding", "hydrogen_is": "a hydroxyl", "hydrogen": [{"nearest_O_Å": 0.971, "next_O_Å": 2.2, "between_those_O_Å": 3.05, "nearest_O's_metals": "In at 2.23 Å (6 O), In at 2.26 Å (5 O)", "Bader_charge_e": 0.57}], "from_the_chosen_site_Å": 2.54, "film's_change": {"furthest_move": "O by 0.41 Å", "bonds_broken": "1 In–O", "bonds_made": "1 In–O"}, "atoms_within_3.5_Å_xyz": "H 0.00 0.00 0.00; O -0.29 -0.15 -0.91; O -0.55 0.75 1.99; O 2.19 0.43 1.08; In -1.00 1.91 -1.41; In 0.04 -2.38 -1.02; O 0.63 -2.32 0.99; In 1.00 -0.62 2.49; Ga -2.20 -0.08 1.69; O -2.69 1.13 0.31; O 0.49 2.92 -0.34; Ga 2.12 2.11 0.00; O 1.91 -1.75 -1.73; O -2.36 -1.82 1.07; O 2.74 1.07 -1.44; In 1.59 -0.08 -2.95; O -0.11 1.00 -3.34; In 3.42 -0.66 -0.34", "H's_wavenumbers_cm⁻¹": [3651, 1006, 519], "formation_energy_eV": {"r²SCAN": -1.35}, "of_which_the_images'_correction_in_r²SCAN_eV": 0.1}, {"charge": "0", "searched_without": "any start from the hydroxyl beside trapped electrons, which with one electron may be a form too, and the lowest", "starting_structures": "2, of which 1 trapped their charge elsewhere in the film and 1 gave electrons to the conduction band", "no_form": "r²SCAN found none here, and the hybrids weren't tried."}, {"charge": "−1", "searched_as": "H⁻ on metal", "starting_structures": "43, of which 7 went to another place or bonding and 22 gave electrons to the conduction band", "hydrogen_is": "H on metal", "hydrogen": [{"nearest_O_Å": 2.487, "its_metals": "In at 1.77 Å (5 O)", "Bader_charge_e": -0.41}], "from_the_chosen_site_Å": 3.04, "film's_change": {"furthest_move": "O by 1.94 Å", "move_over_0.5_Å": "6 O and 2 In", "bonds_broken": "8 In–O and 1 Ga–O", "bonds_made": "7 In–O and 1 Ga–O"}, "H's_wavenumbers_cm⁻¹": [1616, 674, 598], "formation_energy_eV": {"r²SCAN": 1.35}, "of_which_the_images'_correction_in_r²SCAN_eV": 0.04}, {"charge": "−1", "searched_as": "a hydroxyl beside two trapped electrons", "starting_structures": "99, of which 71 gave electrons to the conduction band, 17 went to another place or bonding and 2 trapped their charge elsewhere in the film", "hydrogen_is": "a hydroxyl", "hydrogen": [{"nearest_O_Å": 0.968, "next_O_Å": 2.29, "between_those_O_Å": 3.11, "nearest_O's_metals": "In at 2.18 Å (5 O), In at 2.18 Å (6 O)", "Bader_charge_e": 0.57}], "trapped_electrons": {"of_the_highest_filled_level": "In with 5 O has 18% (and gains 0.55 e), In with 5 O has 18% (and gains 0.56 e)", "closest_of_those_metals": "In–In at 2.84 Å, against 3.39 in the perfect film"}, "from_the_chosen_site_Å": 2.6, "film's_change": {"furthest_move": "O by 2.42 Å", "move_over_0.5_Å": "3 O, 3 In and 1 Ga", "bonds_broken": "7 In–O and 2 Ga–O", "bonds_made": "5 In–O and 1 Ga–O"}, "H's_wavenumbers_cm⁻¹": [3712, 968, 489], "trapped_electrons'_Kohn–Sham_level_eV": {"r²SCAN": -0.41}, "formation_energy_eV": {"r²SCAN": 1.48}, "of_which_the_images'_correction_in_r²SCAN_eV": 0.03, "relaxed_at_+1,_in_r²SCAN_at_the_lower_cutoff": {"over_the_form_given_at_+1_eV": 1.77, "film's_furthest_atom_from_its_first_place_Å": 2.94}}], "level_(+1/−1)_from_the_conduction_edge_eV": {"r²SCAN": 1.35}, "that_level_with_each_form_at_−1_eV": {"searched as H⁻ on metal": {"r²SCAN": 1.35}, "searched as a hydroxyl beside two trapped electrons": {"r²SCAN": 1.41}}, "stable_charge_at_the_conduction_edge,_before_any_hop": {"r²SCAN": "+1"}, "those_methods_agree_on_it": true, "notes": ["In the first form at −1, the film doesn't go back once the defect is undone, but in r²SCAN stays 0.85 eV over where it began.", "HSE06's relaxation of the perfect film moved an atom by 0.6 Å, so its formation energies may include a change of the film's own.", "In the second form at −1, the film doesn't go back once the defect is undone, but in r²SCAN stays 2.56 eV over where it began."], "note_on_the_runs": "A run of rough relaxations has up to four, with the time of all and the steps of the longest.", "run_times": ["rough r²SCAN relaxations of a search, in our DFT code, 33 runs (180 to 181 atoms): 49 to 710 s each on 8 vCPUs (AMD EPYC).", "relaxations with a learned potential, and not DFT, 2 runs (181 atoms): 8 to 9 s each on one shared H100.", "r²SCAN relaxation and single point, in our DFT code, 7 runs (180 to 181 atoms): 172 to 521 s each on 8 vCPUs (AMD EPYC, Intel Xeon).", "single points in HSE06, DD-PBE0, HISS, with the search for lower states, in our DFT code, 3 runs (180 to 181 atoms): 39 to 40 s each on one H200.", "HSE06 relaxation and single point, in our DFT code, 3 runs (180 to 181 atoms): 21 to 23 s each on one H200.", "r²SCAN force constants by finite differences, in our DFT code, 3 runs (181 atoms): 296 to 403 s each on 8 vCPUs (AMD EPYC).", "the molecule H₂ in each method, in our DFT code (2 atoms): 61 s on one H200.", "rough r²SCAN relaxations of a search, in our DFT code, 27 runs (180 to 181 atoms): 170 to 2,564 s each on 4 vCPUs (AMD EPYC, Intel Xeon).", "single points in HSE06, DD-PBE0, HISS, with the search for lower states, in our DFT code (181 atoms): 41 s on one H100.", "HSE06 relaxation and single point, in our DFT code (181 atoms): 24 s on one H100.", "single points in r²SCAN, HSE06, DD-PBE0, HISS, with the search for lower states, in our DFT code (180 atoms): 133 s on one H200.", "single points in HSE06, with the search for lower states, in our DFT code (180 atoms): 39 s on one H200."]}